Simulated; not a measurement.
{"fragment": "Al(CH3CH(CH2)CH3)Cp", "formula": "AlC9H14", "abbreviations": {"CH3CH(CH2)CH3": "isobutyl, C4H9", "Cp": "cyclopentadienyl, C5H5"}, "face": "θ-CuAl₂(101)", "about": "Part of a network of reactions for the thermal atomic layer deposition of CuAl2 on itself. The slab was cut from the crystal at rev-vdW-DF2's lattice (a = 6.044, c = 4.870 Å), and is 6.3 Å thick, with its lowest 42% of atoms held and Al and Cu outermost. In rev-vdW-DF2 its surface energy is 20% above that of the lowest face that was tried, (001), at chemical potentials midway between those of the film's equilibria with its two neighbouring solids. In rev-vdW-DF2's tests of this slab with Cl, CO and an adatom, a finer k-mesh than the energies' moved an energy of adsorption by up to 0.03 eV (2.5%), a wider cell (where the site was the same) by 0.01 eV (1.1%), and more held layers by 0.11 eV (10.4%), where the percentages are of those energies' mean size. By rev-vdW-DF2's static energies this ending would take up more Al even at the film's Al-poor limit, so a lone fragment here binds to a face that would probably be partly covered. The film is taken to be this form of the crystal, though it may grow in another, or be amorphous.", "method": "Plane-wave PAW DFT. rev-vdW-DF2 made the structures and vibrations, from starts that learned potentials proposed, and r²SCAN+rVV10, optB88-vdW and RPBE are single points on those structures. optB88-vdW is close kin to rev-vdW-DF2, so their agreement shows little, and RPBE has no dispersion, so it binds large fragments too weakly. A star marks what is adsorbed. Each fragment is alone in its cell on a clean face, where a film that grows is crowded and rough. Energies are electronic, with no zero-point energy unless they say so. The slab is Al64Cu32, with its lowest 40 atoms held, in a cell of 1.88 nm² by 25 Å, with a dipole correction. Its k-mesh is 2×2 shifted for structures and 2×2 shifted for energies, which are extrapolated from a Gaussian smearing of 0.2 eV. Each energy had a search for lower electronic states. rev-vdW-DF2's also tested for a magnet, and the other methods have spin only where it found one. Free molecules and solids were relaxed in rev-vdW-DF2 too, in cells and meshes of their own, and each method has one cutoff for them and the slab. Atoms count as bonded within 1.22 times the sum of their covalent radii plus 0.1 Å, and hollows of different stacking aren't told apart. Wavenumbers are with the slab held still, so by the reduced mass the stretch of a bond to one of its atoms is too low, by up to about half where that atom is much the lighter.", "search": "The learned potential PET-MAD relaxed 112 starts, which were made by docking it at random sites. It then tried 96 changes to the lowest. Another learned potential relaxed 144 more starts. DFT relaxed 4 of the proposed structures.", "known_errors": ["Against 9 binding energies of H, O and small molecules on Ru, Rh and Ir, derived from measurements, the mean absolute error was 0.33 eV (29% of the mean size) in rev-vdW-DF2, 0.49 (43%) in r²SCAN+rVV10, 0.33 (29%) in optB88-vdW and 0.29 (25%) in RPBE. In rev-vdW-DF2, all of them were too strong. RPBE's error is mostly that of NH₃ and two alkanes, which it binds too weakly or not at all. In rev-vdW-DF2, 7 differences between them of over 0.2 eV (0.61 on average) were 25% off, and 100% had the right sign. So rev-vdW-DF2 missed our pass mark (0.2 eV and 25%, with differences under 50% off and 85% right in sign). Trends between faces are barely tested. No measured case had a halogen, a precursor or a large ligand, or was on Mo or a compound.", "In all 26 whole reactions that were checked against tabulated enthalpies (of metal halides, carbonyls and RuO₄), all four methods put the way from the gaseous precursor to the film too far uphill, by a mean 1.6 to 1.9 eV a molecule (47% to 57% of the mean size). Their spread doesn't show this error, and how it's shared among the steps is unknown.", "A random 75 early fragments were searched again, about three times as hard and from another seed. In rev-vdW-DF2 that found a state over 0.1 eV lower (3% of a mean formation energy) in 6 of them, by at most 0.8 eV. The larger ones among them had had about 50 to 65 starts on PET-MAD, where later ones have 112."], "first_starts_that_became_something_else_on_PET-MAD": {"Al(Cp)* + CH3CH(CH2)CH3*": 5}, "formation_energy_eV": {"reaction": "Al(solid) + 9 CH4(g) → Al(CH3CH(CH2)CH3)(Cp)* + 11 H2(g)", "rev-vdW-DF2": 7.31, "r²SCAN+rVV10": 8.15, "optB88-vdW": 7.09, "RPBE": 9.75, "range": "2.66 eV, 33% of their mean size (1.06 eV without RPBE)", "signs": "agree"}, "in_rev-vdW-DF2": {"bonded": "Al to 2 Al and 1 Cu; C to 1 Al", "bonds_to_the_slab_Å": {"Al1–Cu(s)": [2.34], "Al1–Al(s)": [3.03, 3.05], "C19–Al(s)": [2.38]}, "own_bonds_Å": {"Al1–C2": 1.99, "C2–C5": 1.54, "C5–C7": 1.53, "C5–C11": 1.53, "C15–C17": 1.4, "C17–C19": 1.44, "Al1–C21": 2.39, "C19–C21": 1.42, "Al1–C23": 2.27, "C15–C23": 1.42, "C21–C23": 1.43}, "bader_charge_e": 0.25, "bader_charges_e": {"Al1": 1.75, "C2": -0.68, "C5": 0.08, "C7": 0.02, "C11": 0.02, "C15": -0.04, "C17": -0.14, "C19": -0.3, "C21": -0.22, "C23": -0.31}, "work_function_eV": {"clean": 4.58, "with_it": 4.17}, "d_band_centre_of_the_bonded_atoms_when_clean_eV": -3.3, "largest_move_of_a_slab_atom_Å": 0.11, "wavenumbers_cm-1": "29 35 40 52 66 84 86 103 123 141 178 189 206 241 274 300 344 377 418 568 578 612 642 718 756 765 803 805 821 839 875 893 931 938 982 995 1004 1042 1047 1053 1103 1143 1154 1182 1234 1296 1300 1340 1344 1345 1362 1382 1403 1425 1425 1435 1446 1447 2834 2878 2907 2921 2921 2963 2984 2990 2995 3079 3092 3103 3121 3134", "poses_and_their_eV_above_it_on_the_structures_mesh": [["Al to 2 Al and 1 Cu; C to 1 Al", 0.0], ["Al to 1 Al and 1 Cu; C to 1 Al", 0.03], ["Al to 1 Al and 1 Cu; C to 1 Al", 0.09]], "structure_Å": "Al1 0.00 0.00 1.79; C2 1.30 1.00 2.92; H3 1.24 0.60 3.95; H4 2.30 0.74 2.55; C5 1.16 2.53 2.97; H6 1.15 2.91 1.92; C7 2.35 3.18 3.67; H8 2.41 2.85 4.72; H9 3.30 2.91 3.17; H10 2.27 4.28 3.67; C11 -0.15 2.95 3.63; H12 -0.27 4.05 3.63; H13 -0.18 2.61 4.68; H14 -1.03 2.53 3.12; C15 -2.23 -1.96 2.85; H16 -3.26 -1.62 2.91; C17 -1.79 -3.16 2.27; H18 -2.43 -3.94 1.86; C19 -0.36 -3.21 2.34; H20 0.26 -4.09 2.18; C21 0.08 -2.04 3.03; H22 1.09 -1.87 3.39; C23 -1.09 -1.27 3.34; H24 -1.11 -0.40 4.00; Al(s) 1.62 -0.07 -0.80; Cu(s) -0.93 -0.29 -0.34; Al(s) -1.07 2.18 -0.01; Al(s) -0.60 -2.67 0.03"}, "run_times": ["a search for a fragment's poses with the learned potential PET-MAD (120 atoms): 1,614 s on 16 vCPUs (AMD EPYC).", "relaxations with a learned potential, and not DFT (120 atoms): 57 s on one shared H100.", "rev-vdW-DF2 relaxation of a slab, 5 runs (96 to 120 atoms): 142 to 1,289 s each on 16 vCPUs (AMD EPYC, Intel Xeon).", "rev-vdW-DF2 single point on a slab, with a search for lower electronic states, 4 runs (96 to 120 atoms): 40 to 214 s each on 16 vCPUs (Intel Xeon).", "r²SCAN+rVV10 single point on a slab, with a search for lower electronic states, 2 runs (96 to 120 atoms): 136 s each on 16 vCPUs (AMD EPYC, Intel Xeon).", "optB88-vdW single point on a slab, with a search for lower electronic states, 2 runs (96 to 120 atoms): 31 to 77 s each on 16 vCPUs (AMD EPYC).", "RPBE single point on a slab, with a search for lower electronic states, 2 runs (96 to 120 atoms): 27 to 140 s each on 16 vCPUs (AMD EPYC, Intel Xeon).", "rev-vdW-DF2 force constants of an adsorbate by finite differences in the DFT code, 4 runs (120 atoms): 848 to 1,552 s each on 16 vCPUs (AMD EPYC, Intel Xeon)."]}